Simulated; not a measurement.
{"formula": "Lu6UO12", "space_group": "R-3", "property": "orbital make-up of the electronic states", "method": {"name": "r²SCAN, with Löwdin's projections of the states", "program": "our DFT code", "known_error": "In our tests on 61 crystals, our DFT code and VASP agreed within 0.05 eV on a centre and 1 point on a share nine times in ten, but another choice of orbitals often changes a share by 10 to 60% of itself, and typically moves a centre by 0.1 eV, or by 0.3 for an early metal's d and 0.7 for a metal's p."}, "notes": ["Our DFT code projects the states on free atoms' orbitals, made orthogonal by Löwdin's method, and our own script averages over energy, so counts and shares are approximate.", "A shell's centre is the mean energy of the middle 80% of its filled states, over all its element's atoms, and its marks are the means around their 10% and 90% points. Its count includes its share of the bonds, so a formally empty shell has one too.", "What a shell has below the lowest energy that is counted, as in the 2s bands of N, O and F, is left out, so its count can be short.", "Energies are from the valence-band top, and states are counted down to −12 eV. A shell may have gaps between its marks, so its centre is a mean and needn't be a level. Weight in a distant band can pull a mark far out, and the centre too.", "In reality the 5f states of U are much changed by spin–orbit coupling and by correlation, which are left out, so their figures are only a rough guide.", "The shares of the highest filled and the lowest empty state are means over any states that are degenerate with them. Those within 0.3 eV can differ, since a flatter band nearby can outweigh that state.", "The rest of the states lies in shells that aren't named, such as most elements' outer s, or in no orbital, as between the atoms. Most metals' empty p shells aren't projected on, so their neighbours' counts and shares take in part of that weight.", "The d shells of Lu and U are wide enough to take in part of the neighbours' states, so their weight in the filled states can be too high.", "r²SCAN puts Lu's filled 4f levels too high, so their centre is too shallow, and their share of the highest filled states can be too high.", "These states are calculated without spin–orbit coupling, which would split Lu 4f.", "The remaining notes are on the crystal's structure and ground state.", "Where empty 5f levels set the gap, that in r²SCAN can be far narrower than a hybrid functional's, and we haven't tested it against measurement.", "With spin–orbit coupling a gap in r²SCAN is usually too narrow, so it needn't be nearer the real one than the gap without."], "values": {"filled_shells": {"Lu 5d": {"electrons_per_atom": 1.2, "centre_eV": -2.66, "lower_mark_eV": -4.0, "upper_mark_eV": -1.0}, "Lu 4f": {"electrons_per_atom": 14.0, "centre_eV": -1.7, "lower_mark_eV": -2.2, "upper_mark_eV": -1.1}, "U 6d": {"electrons_per_atom": 1.7, "centre_eV": -3.82, "lower_mark_eV": -4.4, "upper_mark_eV": -2.2}, "U 5f": {"electrons_per_atom": 2.4, "centre_eV": -2.24, "lower_mark_eV": -3.5, "upper_mark_eV": -0.7}, "O 2p": {"electrons_per_atom": 4.8, "centre_eV": -2.22, "lower_mark_eV": -3.9, "upper_mark_eV": -0.5}}, "shares_within_0.3_eV_of_the_valence_band_top_percent": {"O 2p": 73, "Lu 4f": 21, "Lu 5d": 2, "U 5f": 1, "the rest": 3}, "shares_within_0.3_eV_of_the_conduction_band_bottom_percent": {"U 5f": 98, "O 2p": 1, "Lu 5d": 1}, "shares_of_the_highest_filled_state_percent": {"O 2p": 76, "Lu 4f": 20, "Lu 5d": 1, "U 5f": 1, "the rest": 2}, "shares_of_the_lowest_empty_state_percent": {"U 5f": 98, "Lu 5d": 1, "the rest": 1}}, "structure": {"cell": {"a": 9.786, "c": 9.169}, "sites": [["Lu", "18f", 0.0348, 0.2495, 0.6399], ["U", "3a", 0, 0, 0], ["O", "18f", 0.0281, 0.2178, 0.3955], ["O", "18f", 0.0312, 0.1966, 0.884]], "relaxed_in": "r²SCAN", "starting_structure": "a calculated one from the Materials Project"}, "ground_state": {"method": "r²SCAN", "program": "our DFT code", "energy_above_hull_meV_per_atom": 0, "magnetic_order": "none"}, "run_times": {"this_property": ["Our DFT code, r²SCAN single point with density of states (19 atoms, 4×4×4 k-mesh, 9×9×9 k-mesh for the density of states): 41 s on 16 vCPUs (AMD EPYC)."]}}